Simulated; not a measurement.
{"formula": "CdSnAs2", "space_group": "I-42d", "property": "point defect", "of": {"defect": "Sb on Sn's site"}, "method": {"name": "HSE06 supercell at one k-point, with the atoms relaxed from where r²SCAN+rVV10 left them after a search in PBEsol, and corrected for its size, with r²SCAN+rVV10's changes of energy in a larger supercell of 96 atoms", "program": "VASP 6.6.1, with our DFT code for the band gap and the permittivities, and pydefect 0.10.1 for the correction", "known_error": "Twenty donors' levels were 0.13 eV from measured ones on average, but the eight deeper than 0.1 eV were 0.3 off and the worst 1.2; those tests had no larger supercell, no relaxation in the hybrid and no host whose gap r²SCAN closes."}, "notes": ["Charges from +1 to −1 were calculated, in a supercell of 48 atoms whose images lie 11.4 Å apart. There, at one mean-value k-point, away from Γ, VASP relaxed eleven defect structures with PBEsol, and then, with r²SCAN+rVV10, the best at each charge that the defect held. A relaxation stops, often at its first step in the second functional, once it is predicted to gain under 4 meV more in the first or 8 meV in the second, and that gain is counted. One that runs out of steps may have up to 50 meV left. The size correction (after Kumagai and Oba) uses a static permittivity of 15.5 to 17.0 by axis, from our DFT code's perturbation theory with r²SCAN. That functional gives this crystal next to no gap, so the permittivity is a rough one, from a coarse k-mesh that avoids the points of high symmetry.", "A shallow level's depth isn't the hybrid's own, since the model takes its mass and permittivity from the study in r²SCAN.", "The values leave out spin–orbit coupling."], "caution": "Some of these results are doubtful; see the notes after them.", "structure": {"cell": {"a": 6.116, "c": 11.964}, "sites": [["Cd", "4a", 0, 0, 0], ["Sn", "4b", 0, 0, 0.5], ["As", "8d", 0.2541, 0.25, 0.125]], "relaxed_in": "r²SCAN+rVV10", "starting_structure": "a calculated one from the Materials Project"}, "values": {"host_band_gap_eV": 0.28, "stable_charges": [1, 0], "transition_levels": [{"charges": "+1/0", "above_valence_band_eV": 0.28, "below_conduction_band_eV": 0.0, "kind": "shallow donor"}]}, "ground_state": {"method": "r²SCAN+rVV10", "program": "our DFT code", "energy_above_hull_meV_per_atom": 0, "magnetic_order": "none"}, "notes_on_the_results": {"notes": ["VASP then relaxed the perfect cell and three of the defect's structures in HSE06, on the same lattice but without dispersion forces. The perfect cell's atoms moved by up to 0.01 Å, which gained 0.01 eV, and the defect's structures were given the same moves beforehand. The valence-band top is the perfect cell's highest level, moved by r²SCAN's step from its k-point to the true top. The gap of 0.28 eV is HSE06's by our DFT code on r²SCAN's structure, plus the 0.01 eV by which relaxing widened it at the cell's k-point.", "With r²SCAN+rVV10, VASP also relaxed the states that are stable or nearly so in a larger supercell, of 96 atoms whose images lie 14.3 Å apart, and corrected them likewise. That changed their energies by 0.00 eV at +1. HSE06 wasn't run in that cell, and its energies at those charges are given the same changes.", "As the Fermi level rises through the gap, the defect's charge goes from +1 to 0. (+1/0) is shallow: no deeper state of its electron was found, and a hydrogen-like model with a calculated band mass of 0.051 free-electron masses binds it by under 0.01 eV. No negative state was found to be stable in the gap.", "Counting from the valence-band top, the study from r²SCAN+rVV10's energies, in HSE06's gap of 0.27 eV on r²SCAN's structure, has (+1/0) shallow, under 0.01 eV from the conduction-band bottom by a hydrogen-like model.", "At a charge of +1, it has 4 As at 2.60 Å, where Sn had 4 As at 2.61 Å.", "The defect's own relaxation in HSE06 gained 0.00 eV at +1, 0.00 eV at 0 and 0.00 eV at −1.", "With so narrow a gap in r²SCAN the bands are far from parabolic, so the band mass is rough, and so is a shallow level's depth. Only the nearest neighbours are listed, so longer bonds may be left out.", "In r²SCAN+rVV10 the crystal's bands meet or nearly do, so its step to the valence-band top is rough.", "The remaining notes are on the crystal's structure and ground state.", "The ground state's bands, in r²SCAN+rVV10, touch or overlap only slightly, and that functional can close a real gap."]}, "run_times": {"this_property": ["Our DFT code, r²SCAN single point, 2 runs (8 atoms): 5 s (75 k-points) and 12 s (432 k-points) on 4 vCPUs (AMD EPYC).", "Our DFT code, r²SCAN single point with band energies, 2 runs (8 atoms, 200 k-points): 11 s (bands at 112 k-points) and 23 s (bands at 301 k-points) on 16 vCPUs (Intel Xeon).", "Our DFT code, r²SCAN single point with band energies, 3 runs (8 atoms): from 7 s (75 k-points, bands at 4 k-points) to 15 s (200 k-points, bands at 15 k-points) on 4 vCPUs (AMD EPYC), summing to 31 s.", "Our DFT code, HSE06 single point (8 atoms, 75 k-points): 20 s on 16 vCPUs (AMD EPYC).", "Our DFT code, HSE06 single point with band energies, 3 runs (8 atoms, 75 k-points, bands at 3 k-points): 41 to 86 s each on 16 vCPUs, summing to 3.5 min.", "Our DFT code, r²SCAN DFPT permittivity and Born charges with their ground state (8 atoms, 32 k-points): 4.8 min on 4 vCPUs (AMD EPYC).", "Our DFT code, r²SCAN DFPT Γ-point phonons with their ground state (8 atoms, 32 k-points): 13 min on 4 vCPUs (AMD EPYC).", "pydefect, finite-size charge corrections, 13 runs: 2 to 3 s each on 4 vCPUs, summing to 27 s.", "Its runs, timed or not, include those on the perfect crystal, and the semilocal search for the defect's structures."]}}